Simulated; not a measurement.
{"formula": "Ag2SnTeSe2", "space_group": "Cmc2_1", "property": "spin–orbit splittings at the band edges", "method": {"name": "r²SCAN with spin–orbit coupling", "program": "dft", "known_error": "In our tests on 11 semiconductors with no atom heavier than tellurium, r²SCAN's split-off energies were typically 5% under the measured ones (in Carrier and Wei, arXiv:cond-mat/0403409), while its gaps are usually too narrow, and its spin splittings have had only one test against measurement (Sakano et al., arXiv:1205.3005)."}, "notes": ["The bands, and so the gap, were made self-consistent with spin–orbit coupling, with no atom moved.", "The remaining notes are on the crystal's structure and ground state.", "The ground state's two gaps alone don't show whether spin–orbit coupling has inverted the bands.", "r²SCAN+rVV10 puts Cu's and Ag's filled d levels too high, so such a compound's gap is typically 0.6 to 1.1 eV too narrow, and can close."], "caution": "Some of these results are doubtful; see the notes after them.", "values": {"r²SCAN_gap_without_the_coupling_eV": 0.27, "r²SCAN_gap_with_the_coupling_eV": 0.18, "valence_top_at": "Γ", "conduction_bottom_at": "Γ", "valence_spin_splitting_meV": 12, "valence_spin_splitting_coefficient_α_eV_Å": 0.7, "conduction_spin_splitting_meV": 0, "conduction_spin_splitting_coefficient_α_eV_Å": 0.42}, "structure": {"cell": {"a": 12.781, "b": 7.557, "c": 7.246}, "sites": [["Ag", "8b", 0.1724, 0.1549, 0], ["Sn", "4a", 0, 0.3161, 0.4534], ["Te", "4a", 0, 0.3271, 0.8446], ["Se", "8b", 0.1682, 0.1672, 0.3611]], "relaxed_in": "r²SCAN+rVV10", "starting_structure": "a calculated one from the Alexandria database"}, "ground_state": {"method": "r²SCAN+rVV10", "program": "dft", "energy_above_hull_meV_per_atom": 61, "magnetic_order": "none"}, "notes_on_the_results": {"notes": ["In so narrow a gap the coupling may have inverted the bands, which this calculation doesn't check.", "r²SCAN's gap with the coupling, 0.18 eV, is well under HSE06's with spin–orbit coupling, 0.62, which can make the spin splittings many times too large.", "Without the coupling, neither edge is a threefold level that lies clear of the other bands, so no split-off energy is given.", "Spins at the valence edge: the band's two branches lie 12 meV apart. The edge lies 0.010 Å⁻¹ from Γ, where time reversal makes them meet, and under 1 meV higher than the band there. Near Γ they part by 2αk, with a linear coefficient α of 0.70 eV Å along [0 1 0] and next to nothing across it. The spins keep mostly to one axis, along [1 0 0]. Their component along it makes up 100% of their squared length, with each direction of k weighted by its splitting squared. By the same measure, Rashba's pattern makes up 49%.", "Spins at the conduction edge: the band's two branches lie within 1 meV of each other. Near Γ they part by 2αk, with a linear coefficient α of 0.42 eV Å along [0 1 0] and next to nothing across it. The spins keep mostly to one axis, along [1 0 0]. Their component along it makes up 99% of their squared length, with each direction of k weighted by its splitting squared. By the same measure, Rashba's pattern makes up 59%."]}, "run_times": {"this_property": ["r²SCAN single point, 2 runs (12 atoms): 8 s (36 k-points) and 26 s (5×5×5 k-mesh) on 4 vCPUs.", "r²SCAN single point with band energies, 3 runs (12 atoms, 72 k-points): from 17 s (bands at 4 k-points) to 1.8 min (bands at 76 k-points) on 4 vCPUs (Intel Xeon), summing to 2.4 min.", "r²SCAN+SOC single point with band energies (12 atoms, 48 k-points, with a search for the band edges over many further k-points): 73 s on 16 vCPUs (AMD EPYC).", "Together these used 31 vCPU-minutes."]}}